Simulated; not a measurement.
{"formula": "Pd6PtAg", "space_group": "P4/mmm", "property": "orbital make-up of the electronic states", "method": {"name": "r²SCAN, with Löwdin's projections of the states", "program": "our DFT code", "known_error": "In our tests on 61 crystals, our DFT code and VASP agreed within 0.05 eV on a centre and 1 point on a share nine times in ten, but another choice of orbitals often changes a share by 10 to 60% of itself, and typically moves a centre by 0.1 eV, or by 0.3 for an early metal's d and 0.7 for a metal's p."}, "notes": ["Our DFT code projects the states on free atoms' orbitals, made orthogonal by Löwdin's method, and our own script averages over energy, so counts and shares are approximate.", "A shell's centre is the mean energy of the middle 80% of its filled states, over all its element's atoms, and its marks are the means around their 10% and 90% points. Its count includes its share of the bonds, so a formally empty shell has one too.", "Energies are from the Fermi level, and states are counted down to −12 eV. A shell may have gaps between its marks, so its centre is a mean and needn't be a level. Weight in a distant band can pull a mark far out, and the centre too.", "Densities of states are of both spins, and are converged to about 5%, except beside narrow peaks and in dips. Those at the Fermi level are averaged over about 0.1 eV, so beside a steep edge they take in its tail.", "The rest of the states lies in shells that aren't named, such as most elements' outer s, or in no orbital, as between the atoms. Most metals' empty p shells aren't projected on, so their neighbours' counts and shares take in part of that weight.", "These states are calculated without spin–orbit coupling, which would split Pt 5d.", "The remaining notes are on the crystal's structure and ground state.", "The magnetic orders were compared without spin–orbit coupling, which is strong on Pt, and can change which is lowest."], "caution": "The crystal's structure or ground state is in some doubt; see the notes after the results.", "structure": {"cell": {"a": 3.931, "c": 7.894}, "sites": [["Pd", "1a", 0, 0, 0], ["Pd", "1b", 0, 0, 0.5], ["Pd", "4i", 0, 0.5, 0.2461], ["Pt", "1c", 0.5, 0.5, 0], ["Ag", "1d", 0.5, 0.5, 0.5]], "relaxed_in": "r²SCAN", "starting_structure": "a calculated one from the Alexandria database"}, "values": {"filled_shells": {"Pd 4d": {"electrons_per_atom": 9.3, "centre_eV": -2.48, "lower_mark_eV": -4.8, "upper_mark_eV": -0.5}, "Pt 5d": {"electrons_per_atom": 8.9, "centre_eV": -3.0, "lower_mark_eV": -5.1, "upper_mark_eV": -0.5}, "Ag 4d": {"electrons_per_atom": 9.8, "centre_eV": -4.21, "lower_mark_eV": -5.3, "upper_mark_eV": -1.9}}, "states_at_the_fermi_level_per_eV_per_atom": 1.08, "mean_states_per_eV_per_atom_in_ranges_from_the_fermi_level": {"−1.5 to 0 eV": 1.72, "−0.3 to 0 eV": 1.41, "0 to 0.3 eV": 1.0, "0 to 1.5 eV": 0.43}, "shares_at_the_fermi_level_percent": {"Pd 4d": 78, "Pt 5d": 15, "Ag 4d": 1, "the rest": 6}, "states_at_the_fermi_level_per_eV_per_atom_of_its_element": {"Pd 4d": 1.13, "Pt 5d": 1.28, "Ag 4d": 0.092}}, "ground_state": {"method": "r²SCAN", "program": "our DFT code", "energy_above_hull_meV_per_atom": 18, "magnetic_order": "ferromagnetic"}, "notes_on_the_results": {"notes": ["Within 1.5 eV of the Fermi level the density of states, per eV and atom and averaged over about 0.1 eV, is highest (1.94) at −0.40 eV. Within 1.5 eV of the Fermi level it is lowest (0.23) at +1.00 eV.", "The remaining notes are on the crystal's structure and ground state.", "The crystal lies 18 meV per atom above another structure of this formula, one built by analogy with a form of Pd₆PtCu, in space group Fm-3m.", "DFT often gives a metal weak moments that the real one lacks, so this one's may not be real."]}, "run_times": {"this_property": ["Our DFT code, r²SCAN single point with density of states (8 atoms, 405 k-points, 2,601-point k-mesh for the density of states, spin-polarised): 45 s on 16 vCPUs (Intel Xeon)."]}}